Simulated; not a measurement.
{"material": "amorphous W₇₀Si₁₆P₁₄", "family": "amorphous metals", "design": {"base": "W", "second": "Si", "second_percent": 16, "third": "P", "third_percent": 14, "fourth": null, "fourth_percent": 0}, "nominal_atomic_percent": {"P": 14.0, "Si": 16.0, "W": 70.0}, "method": "One cell of this glass, which learned potentials quenched from the melt and DFT then relaxed. One cell's values scatter about the glass's. So fast a quench leaves more disorder than a real glass has, and the composition may really crystallise or unmix. VASP then calculated the cells in r²SCAN at one k-point, without spin. A cell counts as relaxed if no force is over 0.15 eV/Å. For the moduli, our DFT code relaxed the atoms of this cell further, to a tolerance of 0.01 eV/Å, in r²SCAN at one k-point, at VASP's volume and with spin treated as in VASP. No atom moved by more than 0.04 Å. Our DFT code then relaxed the atoms again under each of six strains, at ±1%. A cell gives no moduli if an atom then moves by over 0.15 Å. One k-point is coarse for a metal, so a finer mesh could move the moduli either way. The moduli are Voigt's averages, an upper bound. Neighbours are counted within the mean of their solid-angle shells (but within 0.4 Å of the sum of their covalent radii for a pair of B or P with B, Si, P or Ge), and their means are over the atoms. The mean bond length averages each kind of bond's median. The formation energy is from the elements' crystals and molecules, whose runs had their own cutoff and k-meshes, with no correction.", "check_against_measurements": {"summary": "Against measurements on amorphous metals, this method's mean error, and its root-mean-square error in a change, were: density 3% high and 9% (31 cases); Young's modulus 9% low and 17% (58 cases, and 2 with no value). Over amorphous materials of all sorts, they were 1% high and 2% for 50 bond lengths, and 1% high and 13% for 53 coordination numbers. No formation energy or thermal conductivity was compared. Magnetisations were compared almost only for alloys rich in Fe, Co and Ni. The spins start parallel, so a dilute alloy can keep a moment here and really be no ferromagnet, as Co₄₅Y₅₅ did, with 0.12 T. Moduli for which DFT relaxed the atoms under strain, as here, weren't compared with measurements. In those that were, a learned potential proposed how the atoms shift, which relaxes them less fully, and so gives stiffer values. So this record's method is probably further below measured moduli, on average, than that comparison shows.", "properties": {"density": {"bar": "missed, with an error in a change of 9%, against a bar of 5.5% and 80% for predicting no change", "least_change_taken_as_resolved": "10%"}, "Young's modulus": {"bar": "unchecked", "least_change_taken_as_resolved": "22%"}}}, "atoms_in_the_cell": {"P": 14, "Si": 16, "W": 70}, "density_g_per_cm3": 14.982, "youngs_modulus_gpa": 179.796, "mean_coordination": 11.64, "mean_bond_length_angstrom": 2.783, "formation_energy_ev_per_atom": 0.119, "bulk_modulus_gpa": 248.432, "shear_modulus_gpa": 65.173, "failures": [], "structure_from_the_learned_potential": {"cubic_cell_side_angstrom": 11.509, "positions_angstrom": {"P": [[11.422, 2.253, 9.648], [4.224, 10.399, 2.587], [0.498, 3.117, 2.41], [9.064, 0.102, 11.354], [8.811, 9.668, 8.229], [0.118, 11.345, 3.816], [4.57, 5.195, 3.42], [9.339, 7.272, 6.256], [10.341, 5.949, 3.55], [4.746, 10.223, 9.647], [1.276, 1.223, 7.035], [2.567, 8.001, 11.307], [7.305, 3.927, 5.547], [2.027, 10.502, 0.44]], "Si": [[8.307, 6.893, 11.16], [5.39, 2.27, 10.803], [10.323, 2.734, 4.798], [7.94, 4.847, 1.17], [3.472, 2.278, 1.579], [8.351, 1.162, 4.74], [0.061, 10.576, 7.906], [10.704, 4.479, 0.191], [2.497, 3.914, 5.828], [1.269, 8.309, 4.68], [1.38, 6.864, 8.955], [6.755, 9.297, 5.289], [7.122, 2.643, 2.805], [10.698, 8.691, 3.075], [4.468, 7.489, 6.637], [9.938, 5.343, 7.995]], "W": [[8.417, 7.635, 3.945], [1.422, 5.945, 0.298], [7.735, 11.231, 6.821], [1.444, 2.949, 0.071], [0.593, 5.928, 6.691], [9.713, 9.462, 10.432], [2.058, 8.434, 7.025], [6.654, 4.666, 10.485], [4.93, 3.452, 8.423], [10.59, 0.515, 6.061], [8.66, 9.057, 1.331], [1.742, 10.73, 5.633], [0.783, 4.539, 9.447], [6.472, 8.467, 10.664], [6.272, 1.972, 6.404], [1.222, 1.964, 4.631], [3.266, 0.602, 3.765], [2.612, 4.694, 2.148], [9.402, 5.007, 5.477], [4.825, 2.72, 3.847], [6.579, 6.96, 1.518], [8.95, 10.346, 4.074], [2.607, 11.07, 8.347], [9.426, 3.544, 9.647], [5.47, 6.265, 8.699], [6.395, 9.49, 2.573], [3.382, 0.761, 10.974], [6.369, 9.021, 7.942], [3.628, 4.152, 10.671], [10.664, 10.852, 1.597], [10.754, 8.097, 8.035], [9.559, 3.691, 2.577], [0.589, 4.579, 4.369], [8.178, 7.197, 8.763], [6.703, 11.193, 11.011], [5.015, 4.714, 5.928], [4.452, 6.492, 11.436], [5.526, 7.235, 4.197], [9.941, 6.622, 1.413], [0.139, 8.57, 0.653], [5.105, 0.786, 8.642], [5.996, 0.188, 4.332], [5.453, 4.009, 1.366], [10.693, 9.285, 5.764], [9.607, 0.619, 8.964], [7.423, 4.534, 7.87], [1.281, 0.898, 1.823], [3.649, 7.49, 2.342], [2.768, 6.294, 4.934], [4.339, 9.512, 0.445], [1.844, 9.743, 2.663], [5.522, 0.795, 1.573], [0.993, 6.867, 2.674], [3.61, 1.671, 6.265], [7.326, 2.01, 9.129], [10.657, 6.622, 10.244], [0.614, 0.128, 10.411], [3.037, 5.413, 7.884], [2.409, 2.307, 8.873], [8.156, 0.443, 2.136], [7.713, 2.468, 0.305], [7.057, 5.124, 3.571], [3.849, 9.18, 4.639], [4.678, 10.702, 6.55], [11.508, 3.321, 7.142], [1.041, 9.131, 9.751], [10.416, 2.009, 0.593], [6.987, 6.775, 6.299], [3.693, 8.193, 9.135], [8.925, 2.482, 6.915]]}}, "structure_relaxed_by_dft": {"cubic_cell_side_angstrom": 11.508, "positions_angstrom": {"P": [[11.405, 2.251, 9.656], [4.24, 10.432, 2.54], [0.539, 3.151, 2.435], [9.075, 0.151, 11.371], [8.746, 9.627, 8.261], [0.146, 11.37, 3.801], [4.497, 5.179, 3.519], [9.436, 7.222, 6.214], [10.316, 5.926, 3.532], [4.899, 10.172, 9.588], [1.273, 1.198, 7.033], [2.629, 7.965, 11.28], [7.266, 3.864, 5.543], [2.066, 10.549, 0.438]], "Si": [[8.283, 6.847, 11.152], [5.362, 2.302, 10.863], [10.283, 2.692, 4.786], [7.924, 4.905, 1.201], [3.427, 2.281, 1.651], [8.33, 1.14, 4.737], [0.065, 10.566, 7.903], [10.701, 4.525, 0.197], [2.424, 3.91, 5.951], [1.274, 8.278, 4.651], [1.394, 6.873, 8.935], [6.85, 9.274, 5.311], [7.091, 2.641, 2.817], [10.719, 8.74, 3.038], [4.509, 7.496, 6.589], [9.949, 5.251, 7.989]], "W": [[8.47, 7.615, 3.945], [1.386, 5.952, 0.248], [7.718, 11.218, 6.817], [1.43, 3.008, 0.062], [0.541, 5.983, 6.688], [9.738, 9.484, 10.427], [2.119, 8.411, 6.996], [6.668, 4.614, 10.507], [4.932, 3.439, 8.431], [10.606, 0.472, 6.026], [8.635, 9.09, 1.286], [1.739, 10.716, 5.624], [0.751, 4.558, 9.377], [6.527, 8.479, 10.602], [6.277, 1.928, 6.468], [1.198, 1.977, 4.616], [3.28, 0.621, 3.789], [2.684, 4.7, 2.087], [9.361, 4.958, 5.445], [4.837, 2.711, 3.93], [6.565, 7.043, 1.518], [8.987, 10.342, 4.078], [2.603, 11.058, 8.345], [9.42, 3.519, 9.69], [5.537, 6.243, 8.706], [6.425, 9.515, 2.651], [3.315, 0.86, 10.975], [6.389, 8.887, 7.876], [3.597, 4.19, 10.575], [10.661, 10.872, 1.59], [10.798, 8.083, 8.015], [9.531, 3.692, 2.589], [0.584, 4.599, 4.373], [8.246, 7.133, 8.74], [6.648, 11.316, 11.008], [5.007, 4.756, 6.004], [4.474, 6.469, 11.407], [5.548, 7.253, 4.128], [9.938, 6.684, 1.41], [0.168, 8.633, 0.625], [5.051, 0.797, 8.693], [5.936, 0.18, 4.348], [5.396, 4.08, 1.394], [10.75, 9.263, 5.74], [9.579, 0.55, 8.906], [7.442, 4.476, 7.838], [1.245, 0.912, 1.821], [3.608, 7.46, 2.308], [2.734, 6.247, 4.961], [4.335, 9.496, 0.418], [1.849, 9.782, 2.688], [5.498, 0.835, 1.598], [0.98, 6.878, 2.625], [3.579, 1.659, 6.292], [7.316, 2.012, 9.175], [10.663, 6.669, 10.266], [0.467, 0.091, 10.459], [3.081, 5.504, 7.896], [2.336, 2.315, 8.867], [8.152, 0.473, 2.174], [7.706, 2.502, 0.364], [6.989, 5.086, 3.567], [3.848, 9.177, 4.627], [4.678, 10.63, 6.616], [0.013, 3.297, 7.064], [1.089, 9.13, 9.741], [10.407, 2.075, 0.67], [7.048, 6.678, 6.236], [3.703, 8.212, 9.107], [8.955, 2.413, 6.938]]}}, "run_times": ["tight r²SCAN relaxation in our DFT code, 6 runs (100 atoms): 23 to 52 s each on 16 vCPUs (AMD EPYC, Intel Xeon).", "r²SCAN relaxations in our DFT code at a strain of each sign, 27 runs (100 atoms): 42 to 117 s each on 16 vCPUs (AMD EPYC, Intel Xeon)."]}